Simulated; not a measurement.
{"formula": "Au2CuGa", "space_group": "Amm2", "property": "Bader charges", "method": {"name": "r²SCAN, with Bader's analysis of the density", "program": "our DFT code", "known_error": "In our tests on over 100 crystals, our DFT code's and VASP's mean charges of an element differed by 0.01 e in the median, and by about 0.3 e at most, in perchlorates, where our DFT code's match a calculation with all the electrons."}, "notes": ["A Bader charge is not an oxidation state: in a salt it's usually smaller, and in an alloy it also counts how the atoms share the space.", "Our own script averages the atoms' charges, and gives any maximum of the density on a bond between two like atoms of a non-metal or metalloid to those atoms.", "Electrons between the atoms, as in an electride, count as an atom's unless the density has a maximum there.", "The values leave out spin–orbit coupling."], "structure": {"cell": {"a": 3.093, "b": 6.796, "c": 5.89}, "sites": [["Au", "4d", 0, 0.2171, 0], ["Cu", "2b", 0.5, 0, 0.2921], ["Ga", "2b", 0.5, 0, 0.7181]], "relaxed_in": "r²SCAN", "starting_structure": "a calculated one from the Alexandria database"}, "values": {"mean_charges_e": {"Au": -0.51, "Cu": 0.33, "Ga": 0.68}, "mean_basin_volumes_Å3": {"Au": 19.2, "Cu": 11.5, "Ga": 12.1}}, "ground_state": {"method": "r²SCAN", "program": "our DFT code", "energy_above_hull_meV_per_atom": 46, "magnetic_order": "none"}, "run_times": {"this_property": ["Our DFT code, r²SCAN single point with Bader charges (4 atoms, 3,388 k-points): 59 s on 4 vCPUs (AMD EPYC)."]}}